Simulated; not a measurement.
{"title": "Diffusion of Os through ZrN, by Zr vacancies", "series": ["Guests in ZrN, on the Zr site", "Os in conducting nitrides, on a metal's site"], "method": "Plane-wave PAW DFT in our DFT code, in a neutral periodic cell of the ideal crystal, of fixed size, at 0 K, with no zero-point energy or spin–orbit coupling. The learned potential PET-OMat-S 1.0 proposed starting structures, and gives none of the values. r²SCAN relaxed them with quicker settings: a 2×2×2 k-mesh, a smearing of 0.2 eV, coarser grids, larger cores for a host's late metals, and plane waves that fade out around 390 eV. r²SCAN's energies are single points at those structures, on a 6×6×6 mesh (interpolated from a coarser one) with that cutoff at 570 eV and a search for lower electronic and magnetic states, and are extrapolated from a smearing of 0.1 eV to none. PBEsol, RPBE and optB86b-vdW gave single points on the coarse mesh, with spin only where r²SCAN has moments and with those structures stretched to each one's own lattice, and take r²SCAN's correction for the mesh.", "search": "The potential found 6 forms and tried 83 paths between them. r²SCAN then made 9 relaxations, screened the saddles that could matter by single points, and made 16 climbing-image elastic bands, from bent starts. No saddle's vibrations were calculated. The search allows one vacancy, within 5.9 Å of the guest, and at most one host atom on a wrong site, so it leaves out clusters of vacancies. This is diffusion through the perfect lattice, while in a real film grain boundaries are often much faster.", "definitions": "The migration barrier is the highest saddle of the lowest path found on which the guest can travel without end, over the defect's lowest form. The pair has to travel as a whole, so the vacancy must also get round the guest, or leave it and come back. A binding energy is positive where the two attract. The activation energies are the highest saddle over the lone guest on its site, with and without the cost of making the vacancy, and hold at low temperature while few guests are paired. But where a vacancy costs less than the binding energy, most guests on these sites are paired in equilibrium, so the one with equilibrium vacancies counts from the pair, and equals the migration barrier. Clusters aren't allowed for. A guest that prefers another sort of site has to pay that difference too. A removed host atom goes to a reservoir at either of two limits. Each is where the host meets that pure element (hexagonal close-packed Zr; N₂ gas) or, if that comes first, where the other element's vacancies cost nothing. Each method has its own limits, which are named as in r²SCAN. These are outer bounds, which ignore antisites, the host's other compounds and any that the guest would form. A relaxation volume is by how much the defect would swell a free crystal, and directions are on the conventional cell's three axes.", "known_errors": "Against measurements, the main method's activation energies with equilibrium vacancies, taken at a pure element's chemical potential or midway between the two and not at these records' narrower limits, were 51% off on average (2.25 eV, and at worst 101% too high, for Mo in MoSi₂) for 10 cases in TiC, ZrC, NbC, NiAl, MoSi₂, TiSi₂, CoSi₂ and TiN, and 9 were too high. That misses our mark for the values. The other functionals erred alike. The cell's size and the search's limits explain a part. The rest, which wasn't tested, is probably that real samples are off stoichiometry, and diffuse by clusters of defects or along boundaries. So diffusion in a real film may be many decades faster. The barrier wasn't checked apart from the other terms. In tests, a final mesh 1.6 times as dense moved 9 barriers by 0.01 eV on average (0.4% of their size, and 0.03 eV at most), and 21 vacancies' formation energies by 0.03 eV on average (1.4% of their size, and 0.13 eV at most). Cells of twice the size moved 14 barriers by 0.09 eV on average (3.0% of their size, and 0.39 eV at most), and 12 vacancies' formation energies by 0.07 eV on average (2.3% of their size, and 0.29 eV at most). VASP in our DFT code's place moved 7 barriers by 0.01 eV on average (0.3% of their size, and 0.02 eV at most), and 4 vacancies' formation energies by 0.01 eV on average (0.3% of their size, and 0.02 eV at most). The search can miss a lower path or form. Of 53 routes that a test searched again, twice as hard and with other potentials, 4 ended with a saddle or a resting form over 0.1 eV lower, and 2 with one that much higher, by up to 23% of the barrier. Binding energies are less sure in proportion. The denser mesh moved 7 of them by 0.03 eV on average (9% of their size, and 0.06 eV at most), and the larger cells moved 10 by 0.04 eV (10%, and 0.14 eV at most).", "doubts": ["Some of these results are doubtful; see the notes after them."], "host": {"name": "ZrN", "structure": "rock salt", "space_group": "Fm-3m (225)", "r²SCAN lattice constants, Å": [4.586, 4.586, 4.586], "r²SCAN bulk modulus, GPa": 262, "supercell": "128 sites, at least 12.97 Å from their images", "formation energy, eV per atom": {"r²SCAN": -1.94, "PBEsol": -1.94, "RPBE": -1.54, "optB86b-vdW": -1.95}, "r²SCAN mean Bader charges, e": {"Zr": 1.98, "N": -1.98}, "r²SCAN chemical potentials, in eV from the pure elements'": {"Zr-rich (where N vacancies cost nothing)": {"Zr": -0.4, "N": -3.48}, "N-rich (where Zr vacancies cost nothing)": {"Zr": -2.62, "N": -1.26}}}, "values": {"migration barrier, eV": {"r²SCAN": 2.81, "PBEsol": 3.26, "RPBE": 2.56, "optB86b-vdW": 3.09}, "vacancy's formation energy, eV": {"against pure Zr": {"r²SCAN": 2.62, "PBEsol": 3.44, "RPBE": 2.42, "optB86b-vdW": 3.21}, "Zr-rich (where N vacancies cost nothing)": {"r²SCAN": 2.21, "PBEsol": 2.97, "RPBE": 1.97, "optB86b-vdW": 2.82}, "N-rich (where Zr vacancies cost nothing)": {"r²SCAN": 0.0, "PBEsol": 0.0, "RPBE": 0.0, "optB86b-vdW": 0.0}}, "activation energy with equilibrium vacancies, eV": {"Zr-rich (where N vacancies cost nothing)": {"r²SCAN": 4.66, "PBEsol": 5.84, "RPBE": 4.16, "optB86b-vdW": 5.53}, "N-rich (where Zr vacancies cost nothing)": {"r²SCAN": 2.81, "PBEsol": 3.26, "RPBE": 2.56, "optB86b-vdW": 3.09}}, "binding energy of the lowest pair, eV": {"r²SCAN": 0.36, "PBEsol": 0.4, "RPBE": 0.37, "optB86b-vdW": 0.38}, "activation energy at a fixed concentration of vacancies, eV": {"r²SCAN": 2.45, "PBEsol": 2.86, "RPBE": 2.19, "optB86b-vdW": 2.71}, "r²SCAN binding energy of a pair 5.62 Å apart, partly with the quicker settings, eV": -0.09, "the path's highest hop that moves the guest": {"in which": "an atom of Zr moves 1.72 Å and the guest moves 1.18 Å", "its top over the lowest pair, eV": {"r²SCAN": 2.81, "PBEsol": 3.29, "RPBE": 2.57, "optB86b-vdW": 3.1}}, "directions": "That barrier is for travel in all three dimensions.", "agreement": "r²SCAN, PBEsol, RPBE and optB86b-vdW put the migration barrier from 2.56 to 3.26 eV, a spread of 25% of r²SCAN's value."}, "rates": {"about": "Each is log₁₀ of a rate in s⁻¹, as ν exp(−E/kT) with that functional's energy. ν is 4.4 THz, the frequency in a sine-shaped well of the limiting hop's r²SCAN height, length and mass. That leaves out the entropy and the number of equivalent hops, which can add two or more decades, and an error of 0.1 eV is 0.75 decades at 400 °C.", "one pair's passages over the highest saddle": {"100 °C": {"r²SCAN": -25.3, "PBEsol": -31.4, "RPBE": -21.9, "optB86b-vdW": -29.1}, "400 °C": {"r²SCAN": -8.4, "PBEsol": -11.8, "RPBE": -6.5, "optB86b-vdW": -10.5}, "800 °C": {"r²SCAN": -0.5, "PBEsol": -2.7, "RPBE": 0.6, "optB86b-vdW": -1.9}}}, "the lowest form, in r²SCAN": {"form": "The guest is on a site of Zr, 0.07 Å from its centre. Empty site: Zr (4.7 Å from the guest).", "guest's nearest atoms' distances, Å": {"N": [2.2, 2.27, 2.27, 2.27, 2.28, 2.28]}, "guest's Bader charge, e": 0.86, "guest's Bader volume, Å³": 14.8, "guest's moment, μB": 0.0, "relaxation volume, Å³": -7.4, "atoms around the guest (x y z from it, Å)": "N 2.20 0.00 0.00; N -2.27 0.00 0.01; N 0.08 0.00 -2.27; N 0.08 -2.27 0.00; N 0.08 2.27 0.01; N 0.08 0.00 2.27; Zr -2.19 0.00 -2.26; Zr -2.19 -2.26 0.01; Zr -2.19 2.27 0.01; Zr -2.19 0.00 2.27; Zr 0.07 2.27 -2.26; Zr 0.07 -2.27 2.27; Zr 0.08 -2.27 -2.27; Zr 0.07 2.27 2.28; Zr 2.40 0.00 -2.23; Zr 2.40 -2.23 0.00; Zr 2.40 2.23 0.00; Zr 2.40 0.00 2.23"}, "the highest saddle, in r²SCAN": {"on a hop in which": "an atom of Zr moves 1.72 Å and the guest moves 1.18 Å", "guest's nearest atoms' distances, Å": {"N": [1.99, 2.07, 2.31]}, "guest's Bader charge, e": -0.14, "guest's Bader volume, Å³": 17.6, "guest's moment, μB": 0.0, "relaxation volume, Å³": 4.9, "atoms around the guest (x y z from it, Å)": "N -0.20 -1.93 0.44; N -0.20 0.64 -1.96; N 2.16 0.65 0.48; Zr -0.24 -1.77 -1.90; Zr 2.07 -1.68 0.44; Zr 2.08 0.58 -1.84; N -2.73 0.74 0.43; Zr -1.54 1.20 2.14; N -0.36 2.85 0.47; Zr -2.43 -1.58 0.47; Zr -2.46 0.57 -1.80; N 0.01 0.43 3.11; Zr -0.20 -1.70 2.70; N 2.10 -1.74 -1.89; Zr -0.25 2.88 -1.83; Zr 2.06 0.62 2.71; Zr 1.92 2.84 0.52"}, "path": {"about": "Energies here are r²SCAN's with the quicker settings, over form A, which is the lowest with the final ones. These hops can be repeated without end, and each round advances the guest by 1.62 Å along [1 -1 0] on average.", "forms": {"A": {"energy, eV": 0.0, "form": "The guest is on a site of Zr, 0.07 Å from its centre. Empty site: Zr (4.7 Å from the guest)."}, "B": {"energy, eV": 0.4, "form": "The guest is on a site of Zr, 0.08 Å from its centre. Empty site: Zr (3.2 Å from the guest)."}, "C": {"energy, eV": 0.66, "form": "The guest lies off the sites, 0.85 Å from the nearest. Empty sites: Zr (0.9 Å from the guest), Zr (2.4 Å from the guest)."}, "D": {"energy, eV": 0.76, "form": "The guest lies off the sites, 0.74 Å from the nearest. Empty sites: Zr (0.7 Å from the guest), Zr (3.3 Å from the guest)."}, "E": {"energy, eV": 2.6, "form": "The guest lies off the sites, 0.83 Å from the nearest. Empty or shared sites: Zr (0.8 Å from the guest), Zr (3.9 Å from the guest), Zr (4.0 Å from the guest). An atom of Zr (2.8 Å from the guest) lies off the sites, 1.98 Å from an atom of N."}}, "hops": [{"from": "B", "to": "C", "in which": "the guest moves 0.77 Å", "top, eV": 0.75}, {"from": "C", "to": "C", "in which": "the guest moves 1.55 Å", "top, eV": 1.83}, {"from": "C", "to": "B", "in which": "the guest moves 0.77 Å", "top, eV": 0.75}, {"from": "B", "to": "D", "in which": "the guest moves 0.74 Å", "top, eV": 0.85}, {"from": "D", "to": "E", "in which": "an atom of Zr moves 1.72 Å and the guest moves 1.18 Å", "top, eV": 2.88}, {"from": "E", "to": "E", "in which": "the guest moves 0.41 Å", "top, eV": 2.63}, {"from": "E", "to": "D", "in which": "an atom of Zr moves 1.72 Å and the guest moves 1.18 Å", "top, eV": 2.88}, {"from": "D", "to": "B", "in which": "the guest moves 0.74 Å", "top, eV": 0.85}]}, "notes_on_the_results": {"doubts": ["The final run for another saddle fell 0.10 eV into another electronic or magnetic state, and the atoms weren't relaxed again."]}, "run_times": ["r²SCAN relaxation of the perfect supercell, in our DFT code (128 atoms): 57 s on 16 vCPUs (AMD EPYC).", "r²SCAN single points at the full cutoff, on the fine mesh with a search for lower electronic states, and on the coarse mesh, in our DFT code, 2 runs (127 to 128 atoms): 404 to 937 s each on 32 vCPUs (AMD EPYC, AMD EPYC 9755).", "single points in PBEsol, RPBE, optB86b-vdW, in our DFT code, 2 runs (127 to 128 atoms): 198 to 714 s each on 8 vCPUs (AMD EPYC, Intel Xeon).", "relaxations of a reference crystal or molecule in each functional, in our DFT code, 8 runs (2 atoms): 7 to 32 s each on 8 vCPUs (AMD EPYC, Intel Xeon).", "a search for forms and paths with the learned potential PET-OMat-S 1.0, which only proposes structures (127 atoms): 1,026 s on 8 vCPUs (AMD EPYC).", "a stretch of the search for the lowest path, which is many r²SCAN relaxations and elastic bands, in our DFT code (127 atoms): 425 s on one H100.", "r²SCAN single points at the full cutoff, on the fine mesh with a search for lower electronic states, and on the coarse mesh, in our DFT code, 6 runs (127 to 128 atoms): 38 to 132 s each on one H100.", "single points in PBEsol, RPBE, optB86b-vdW, in our DFT code, 2 runs (127 to 128 atoms): 12 to 36 s each on one H100.", "a search for single sites' forms with the learned potential PET-OMat-S 1.0, which only proposes structures, 2 runs (127 to 128 atoms): 61 to 369 s each on 4 vCPUs (AMD EPYC).", "r²SCAN relaxations of one site, in our DFT code, 2 runs (127 to 128 atoms): 60 to 387 s each on 8 vCPUs (AMD EPYC, AMD EPYC 9755)."]}